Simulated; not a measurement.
{"formula": "Cs3TbDy2Se6", "space_group": "C2/m", "property": "band gap", "method": {"name": "HSE06, without phonons or spin–orbit coupling", "program": "our DFT code", "known_error": "In our tests on six semiconductors with 4f electrons in the core, HSE06's gap was narrower than the measured one, mostly an edge of absorption, by 0.35 eV on average and by up to 0.6."}, "notes": ["HSE06's band edges were sought on its k-mesh, at points where the ground state's bands lie at or near their edges, and where its own levels pointed to a narrower gap. So a place that symmetry doesn't fix is usually taken from those bands, and is only rough.", "Real 4f levels can lie within the gap, and absorb light below it.", "Coordinates of k are in the reciprocal axes of the conventional cell.", "The remaining notes are on the crystal's structure and ground state.", "Tb and Dy are calculated as trivalent, with their 4f electrons held in the core, so those moments and levels are left out. Their PAW files are pslibrary's, regenerated with an added f projector that was set by agreement with VASP."], "values": {"band_gap_eV": 2.56, "gap_type": "indirect", "valence_top_at": "Γ", "conduction_bottom_at": "zone-boundary point k = (0, 1, 0)", "least_direct_gap_eV": 3.03, "least_direct_gap_at": "near k = (0.51, 0.3, −0.45)"}, "structure": {"cell": {"a": 7.288, "b": 12.625, "c": 8.662, "beta": 106.29}, "sites": [["Cs", "2a", 0, 0, 0], ["Cs", "4g", 0, 0.3337, 0], ["Tb", "2d", 0, 0.5, 0.5], ["Dy", "4h", 0, 0.1667, 0.5], ["Se", "4i", 0.2277, 0, 0.6867], ["Se", "8j", 0.2296, 0.3327, 0.6869]], "relaxed_in": "r²SCAN+rVV10", "starting_structure": "a calculated one from the Alexandria database"}, "ground_state": {"method": "r²SCAN+rVV10", "program": "our DFT code", "energy_above_hull_meV_per_atom": 3, "band_gap_eV": 2.08, "magnetic_order_without_4f_moments": "none"}, "run_times": {"this_property": ["Our DFT code, HSE06 single point with band energies (12 atoms, 30 k-points, bands at 5 k-points): 4.8 min on 16 vCPUs (Intel Xeon)."]}}